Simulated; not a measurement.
{"formula": "MgSb2Se4", "space_group": "C2/m", "property": "relaxed structure and formation energy", "method": {"name": "r²SCAN+rVV10", "program": "dft", "known_error": "On crystals of molecules or chains in our tests, it missed measured formation enthalpies by 0.07 eV per atom and volumes by 3% on average. Its competing phases and elements may have used any of our builds. Put on one zero, their energies agreed within 0.13 meV per atom in nine of ten, but about one magnetic run in fifty ended in another state."}, "notes": ["A learned potential took the relaxation's first steps, and DFT finished it. No distortion of lower symmetry was looked for, except any that an order of spins or orbitals brings, so the crystal may be unstable against one.", "The values with spin–orbit coupling rest on a further run, with no atom moved. All the others leave it out.", "The hull is built from a list of measured and predicted phases of these elements, in the same method. Most of those were relaxed by a learned potential and then loosely by DFT, which in a few left the potential's cell as it was.", "A label such as Se1 counts that element's sites, in the structure's order.", "The formation energy is relative to hcp Mg, rhombohedral Sb and trigonal Se.", "Our list of phases has no other structure of this formula, so none was compared.", "Without spin–orbit coupling, a narrow gap in r²SCAN+rVV10 of a compound of Sb, Te, Hg or Tl can be too wide as well as too narrow."], "values": {"formation_energy_eV_per_atom": -0.618, "energy_above_hull_meV_per_atom": 9, "cohesive_energy_eV_per_atom": 3.22, "band_gap_eV": 0.93, "gap_is_direct": false, "least_direct_gap_eV": 1.21, "density_g_per_cm3": 4.88, "volume_Å3_per_atom": 28.35, "magnetic_order": "none", "formation_energy_with_spin_orbit_eV_per_atom": -0.611, "band_gap_with_spin_orbit_eV": 0.88, "least_direct_gap_with_spin_orbit_eV": 1.16, "dimensions_of_bonding": 1, "is_polar": false, "nearest_neighbours_Å": {"Sb–Se": 2.62, "Mg–Se": 2.72}, "neighbours": {"Mg": "6 Se (4 at 2.72 and 2 at 2.73 Å) [MgSe₆ octahedron, angles 87 to 93°]", "Sb": "6 Se (3 at 2.62 to 2.71 and 3 at 3.17 to 3.42 Å)", "Se1": "3 Sb (2 at 2.71 and 1 at 3.42 Å) and 1 Mg at 2.73 Å", "Se2": "3 Sb (1 at 2.62 and 2 at 3.17 Å) and 2 Mg at 2.72 Å"}, "shortest_distances_of_other_pairs_Å": {"Mg–Sb": 3.8, "Mg–Mg": 3.96, "Sb–Sb": 3.96}, "lowest_mixture_of_other_formulas": [{"formula": "Sb2Se3", "space_group": "Pnma", "share_of_atoms": 0.714, "formation_energy_eV_per_atom": -0.289, "structure_is_from": "the Materials Project"}, {"formula": "MgSe", "space_group": "Fm-3m", "share_of_atoms": 0.286, "formation_energy_eV_per_atom": -1.473, "structure_is_from": "the Materials Project"}], "energy_above_that_mixture_meV_per_atom": 9}, "structure": {"cell": {"a": 13.222, "b": 3.961, "c": 7.781, "beta": 103.13}, "sites": [["Mg", "2a", 0, 0, 0], ["Sb", "4i", 0.2646, 0, 0.7604], ["Se", "4i", 0.1194, 0, 0.3365], ["Se", "4i", 0.3784, 0, 0.0831]], "relaxed_in": "r²SCAN+rVV10", "before_relaxation": {"source": "a guess, made by putting other elements into another crystal's structure, and relaxing or resizing it with learned potentials", "space_group": "C2/m", "cell": {"a": 13.409, "b": 3.968, "c": 7.975, "beta": 103.82}, "sites": [["Mg", "2a", 0, 0, 0], ["Sb", "4i", 0.2654, 0, 0.7647], ["Se", "4i", 0.1216, 0, 0.3314], ["Se", "4i", 0.3799, 0, 0.0807]]}}, "notes_on_the_results": {"notes": ["Through its 6 Se, Mg shares edges with 2 Mg and 6 Sb, and corners with 6 Sb. Through its 6 Se, Sb shares edges with 3 Mg and 6 Sb, and corners with 3 Mg.", "The strongest bonds, judged by their lengths, form chains, and the shortest contact between those is Sb–Se at 3.17 Å.", "The relaxed crystal is itself among the listed phases, one built by analogy with a form of CdSb₂Se₄.", "No moments survive from a start with parallel spins.", "The band gap is indirect, from a point near k = (0.01, 0.05, −0.5) to the zone-boundary point k = (1, 0, 0). The least direct gap lies at the zone-boundary point k = (1, 0, 0). Here k is in the reciprocal axes of the conventional cell."]}, "run_times": {"relaxation_and_ground_state": ["The learned potential PET-MAD, first guess at the structure, which DFT may not use (7 atoms): 19 s on 4 vCPUs (AMD EPYC).", "r²SCAN+rVV10 single point, 2 runs (7 atoms): 7 s (36 k-points) and 15 s (60 k-points, spin-polarised) on 4 vCPUs (AMD EPYC).", "r²SCAN+rVV10 relaxation, 2 runs (7 atoms, 60 k-points): 13 s (2 steps) and 33 s (11 steps) on 4 vCPUs (AMD EPYC).", "r²SCAN+rVV10 relaxation (7 atoms, 200 k-points, 5 steps): 14 s on 16 vCPUs (AMD EPYC).", "r²SCAN+rVV10 single point with band energies (7 atoms, 60 k-points, bands at 103 k-points): 7 s on 16 vCPUs (AMD EPYC).", "r²SCAN+rVV10 single point with band energies, 2 runs (7 atoms, 60 k-points): 8 s (bands at 15 k-points) and 11 s (bands at 25 k-points) on 4 vCPUs (AMD EPYC).", "r²SCAN+rVV10+SOC single point with band energies (7 atoms, 36 k-points, bands at 13 k-points): 10 s on 16 vCPUs (AMD EPYC).", "Together these used 15 vCPU-minutes."]}}